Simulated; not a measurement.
{"formula": "FeTe2O5Br", "space_group": "P2_1/c", "property": "a calculation that gave no result", "of": "relaxed structure and ground state", "method": {"name": "AM05", "program": "VASP 6.6.1", "in_general": "The crystal is relaxed with density functional theory in VASP, a plane-wave PAW code, using AM05, a GGA functional, with spin. DFT starts from a learned potential's guess (PET-MAD or PET-OMat) where that lies near the starting structure, and from the starting structure too where the guess goes far. A few collinear magnetic orders are tried wherever a moment survives, and the relaxation keeps the starting symmetry unless such an order lowers it. All this is at 0 K, for perfectly ordered crystals, without zero-point energy, spin–orbit coupling, a Hubbard U or long-range dispersion forces. VASP gives the energies, forces and stresses, and our own optimiser moves the atoms and the cell, with the stress corrected for the finite cutoff."}, "notes": ["Its times may leave out other runs that it had begun."], "structure": {"relaxed_in": null, "starting_structure": "a measured one from the Crystallography Open Database", "before_relaxation": {"space_group": "P2_1/c", "cell": {"a": 13.396, "b": 6.597, "c": 14.29, "beta": 108.12}, "sites": [["Fe", "4e", 0.0621, 0.2052, 0.1437], ["Fe", "4e", 0.1178, 0.0015, 0.4757], ["Te", "4e", 0.1083, 0.6904, 0.2137], ["Te", "4e", 0.197, 0.5167, 0.5191], ["Te", "4e", 0.2802, 0.2119, 0.3582], ["Te", "4e", 0.3624, 0.0342, 0.6384], ["Br", "4e", 0.3824, 0.6451, 0.7782], ["Br", "4e", 0.4348, 0.7174, 0.0434], ["O", "4e", 0.0119, 0.2437, 0.2538], ["O", "4e", 0.037, 0.5127, 0.1031], ["O", "4e", 0.089, 0.7015, 0.4479], ["O", "4e", 0.0973, 0.5774, 0.6362], ["O", "4e", 0.111, 0.2134, 0.0186], ["O", "4e", 0.1872, 0.0172, 0.3778], ["O", "4e", 0.2097, 0.2294, 0.7245], ["O", "4e", 0.2108, 0.0527, 0.8921], ["O", "4e", 0.2281, 0.5882, 0.0908], ["O", "4e", 0.3348, 0.2381, 0.545]]}}, "notes_on_the_results": {"notes": ["It was stopped before it finished."]}, "run_times": {"this_calculation": ["The learned potential PET-OMat, first guess at the structure, which DFT may not use (72 atoms): 17 s on 4 vCPUs (AMD EPYC).", "VASP, AM05 single point, 12 runs (72 atoms): from 14 min (12 k-points, light settings) to 91 min (32 k-points, spin-polarised) on 32 vCPUs, summing to 6.0 h.", "The learned potential PET-OMat, finite-difference Hessian to precondition DFT's relaxation, 8 runs (72 atoms): 26 to 43 s each on 4 vCPUs (AMD EPYC), summing to 4.7 min.", "VASP, AM05 relaxation, 5 runs (72 atoms, spin-polarised): from 7.2 h (12 k-points, 6 steps) to 17 h (24 k-points, 3 steps) on 32 vCPUs (AMD EPYC), summing to 53 h.", "VASP, AM05 relaxation, unconverged (72 atoms, 12 k-points, 26 steps): 9.6 h on 32 vCPUs (AMD EPYC).", "VASP, AM05 relaxation, with its SCF unconverged, 2 runs (72 atoms, 12 k-points): 5.2 to 6.3 h each on 32 vCPUs (AMD EPYC).", "VASP, check of an input that wasn't run, unfinished: 4 s on 32 vCPUs (AMD EPYC).", "VASP, AM05 relaxation, unfinished (72 atoms, 24 k-points, spin-polarised): 10 h on 32 vCPUs (AMD EPYC).", "Together these used 2889 vCPU-hours."]}}